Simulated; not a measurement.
{"material": "amorphous Al₅₈Si₄₂ oxide", "family": "silicate glasses and oxynitrides", "design": {"base": "Al", "second": "Si", "second_percent": 42, "third": null, "third_percent": 0, "fourth": null, "fourth_percent": 0, "nitrogen": 0}, "nominal_atomic_percent": {"Al": 21.4, "O": 63.1, "Si": 15.5}, "method": "One cell of this glass, which learned potentials quenched from the melt and DFT then relaxed. One cell's values scatter about the glass's. Springs kept the hot anions from pairing. So fast a quench leaves more disorder than a real glass has, and the composition may really crystallise or unmix. VASP then calculated the cells in r²SCAN+rVV10 at one k-point, without spin. A learned potential proposes how the ions follow a strain or a field, and directions in which it slides are pinned. That can leave one cell's modulus a fifth too high. The moduli are Voigt's averages, an upper bound. Neighbours are counted within 1.32 times the cation's usual distance to its three nearest anions, and their means are over the cations. The mean bond length averages each kind of bond's median. The formation energy is from the elements' crystals and molecules, with no correction. The electrons' responses are plain r²SCAN's. The spectrum is of independent electrons on a finer mesh, with the empty bands raised by HSE06's shift. Tauc's line is fitted where α is 30,000 to 200,000 per cm, and no gap is given where it ends well below the cells' lowest transitions. The index is at 633 nm, from ε∞ in a finite field, with that spectrum's dispersion.", "check_against_measurements": {"summary": "Against measurements on dense films and bulk glasses of oxides and oxynitrides, this method's mean error, and its root-mean-square error in a change, were: density 1% low and 5% (45 cases); Young's modulus 18% low and 21% (29 cases); index 1% high and 3% (34 cases); dielectric constant κ 3% low and 37% (76 cases); Tauc gap 13% low and 23% (31 cases, and 1 with no value). Over amorphous materials of all sorts, they were 1% high and 2% for 50 bond lengths, and 1% high and 13% for 53 coordination numbers. No formation energy or thermal conductivity was compared.", "properties": {"density": {"bar": "met", "least_change_taken_as_resolved": "12%"}, "Young's modulus": {"bar": "missed, with an error in a change of 21% (23% among films), against a bar of 11% and 64% for predicting no change", "least_change_taken_as_resolved": "26%"}, "refractive index": {"bar": "missed, with an error in a change of 4.1% among films, against a bar of 3.5% and 19% for predicting no change", "least_change_taken_as_resolved": "7%"}, "dielectric constant κ": {"bar": "missed, with an error in a change of 37% (45% among films), against a bar of 15% and 90% for predicting no change", "least_change_taken_as_resolved": "45%"}, "Tauc gap": {"bar": "missed, with an error in a change of 23%, against a bar of 9% and 39% for predicting no change", "least_change_taken_as_resolved": "26%"}, "mean bond length": {"bar": "missed, with an error in a change of 2.7% among films, against a bar of 2% and 22% for predicting no change", "least_change_taken_as_resolved": "4%"}, "mean coordination number": {"bar": "missed, with an error in a change of 13% (15% among films), against a bar of 10% and 69% for predicting no change", "least_change_taken_as_resolved": "17%"}}}, "atoms_in_the_cell": {"Al": 22, "O": 65, "Si": 16}, "density_g_per_cm3": 2.78, "youngs_modulus_gpa": 114.202, "mean_coordination": 4.184, "mean_bond_length_angstrom": 1.716, "formation_energy_ev_per_atom": -3.087, "static_dielectric_constant": 6.736, "refractive_index": 1.592, "tauc_gap_ev": 6.379, "bulk_modulus_gpa": 84.232, "shear_modulus_gpa": 44.819, "electronic_dielectric_constant": 2.503, "hse06_gap_between_levels_at_gamma_ev": 5.798, "failures": [], "structure_from_the_learned_potential": {"cubic_cell_side_angstrom": 10.764, "positions_angstrom": {"Al": [[9.913, 4.792, 1.116], [7.841, 7.022, 8.128], [5.327, 1.206, 0.177], [1.66, 3.557, 1.303], [9.472, 8.76, 9.109], [0.098, 5.88, 8.936], [8.347, 10.5, 1.851], [8.073, 1.204, 9.537], [4.723, 5.848, 1.743], [3.841, 6.418, 5.166], [5.278, 4.993, 7.263], [1.27, 1.767, 8.312], [1.863, 8.102, 5.854], [10.219, 9.324, 4.177], [1.651, 0.303, 5.637], [5.145, 6.721, 9.633], [9.965, 4.313, 6.0], [9.254, 2.17, 1.547], [1.195, 5.143, 4.416], [6.167, 9.573, 9.015], [4.914, 3.991, 3.803], [8.163, 0.674, 4.467]], "O": [[10.041, 9.814, 2.414], [3.174, 6.672, 1.385], [7.693, 8.69, 8.819], [3.47, 4.989, 6.236], [10.644, 3.144, 1.334], [0.469, 0.8, 6.915], [7.048, 1.359, 5.552], [3.774, 7.096, 8.672], [8.857, 1.265, 2.972], [10.173, 9.253, 10.585], [9.485, 7.799, 4.109], [9.401, 10.528, 5.37], [5.539, 8.382, 10.311], [5.259, 9.255, 2.292], [4.38, 5.661, 3.639], [6.292, 1.61, 1.649], [7.635, 5.876, 4.225], [10.63, 2.58, 8.881], [8.785, 0.883, 0.436], [6.611, 3.27, 3.867], [8.112, 3.548, 1.568], [6.363, 6.103, 8.484], [4.818, 5.375, 10.702], [5.38, 4.11, 2.038], [1.361, 6.892, 9.998], [9.888, 4.808, 10.095], [10.149, 9.293, 7.609], [3.026, 10.507, 6.499], [5.301, 9.517, 7.503], [1.451, 5.143, 8.162], [0.836, 7.888, 1.631], [5.516, 6.253, 5.94], [10.174, 5.36, 4.494], [7.37, 10.205, 3.477], [6.484, 0.403, 9.747], [8.735, 0.618, 8.014], [2.624, 3.94, 10.659], [1.765, 3.969, 3.273], [2.522, 2.13, 1.92], [8.767, 3.215, 5.468], [8.086, 2.944, 9.356], [1.942, 0.903, 9.584], [9.212, 6.008, 2.1], [1.521, 10.337, 1.04], [1.985, 6.652, 4.799], [6.315, 8.072, 4.43], [3.874, 2.722, 4.223], [1.021, 9.428, 5.011], [2.399, 2.688, 7.402], [7.522, 9.214, 1.017], [2.522, 9.148, 9.713], [7.944, 7.148, 6.429], [5.033, 10.22, 4.845], [4.055, 0.066, 0.223], [6.096, 6.914, 1.58], [4.177, 4.37, 8.467], [9.508, 7.01, 8.823], [9.554, 4.675, 7.675], [1.589, 1.403, 4.347], [0.893, 5.331, 1.272], [5.012, 2.743, 10.312], [0.992, 4.185, 5.902], [3.67, 8.174, 5.732], [6.237, 3.806, 6.394], [1.543, 7.827, 7.53]], "Si": [[5.929, 9.462, 3.746], [9.095, 6.323, 3.644], [9.806, 10.719, 7.038], [6.662, 3.098, 2.137], [6.128, 8.441, 1.137], [7.179, 2.946, 5.463], [4.349, 9.649, 6.223], [2.367, 7.785, 8.907], [2.472, 2.424, 3.491], [6.887, 6.855, 5.288], [4.1, 4.004, 10.038], [1.67, 6.703, 0.912], [9.461, 3.638, 8.97], [0.28, 9.332, 1.154], [2.549, 10.566, 10.539], [2.26, 4.249, 7.112]]}}, "structure_relaxed_by_dft": {"cubic_cell_side_angstrom": 10.755, "positions_angstrom": {"Al": [[9.891, 4.777, 1.121], [7.84, 7.005, 8.124], [5.328, 1.196, 0.178], [1.665, 3.561, 1.31], [9.467, 8.745, 9.103], [0.103, 5.873, 8.942], [8.339, 10.493, 1.848], [8.067, 1.203, 9.529], [4.723, 5.842, 1.745], [3.834, 6.424, 5.159], [5.256, 4.998, 7.245], [1.254, 1.762, 8.299], [1.854, 8.1, 5.851], [10.208, 9.317, 4.175], [1.647, 0.305, 5.634], [5.144, 6.709, 9.621], [9.959, 4.311, 5.991], [9.265, 2.159, 1.546], [1.19, 5.146, 4.403], [6.169, 9.562, 9.008], [4.935, 4.003, 3.814], [8.155, 0.677, 4.462]], "O": [[10.028, 9.808, 2.416], [3.177, 6.669, 1.383], [7.69, 8.676, 8.812], [3.469, 4.998, 6.24], [10.649, 3.136, 1.334], [0.463, 0.797, 6.908], [7.038, 1.354, 5.552], [3.768, 7.081, 8.671], [8.86, 1.27, 2.974], [10.17, 9.239, 10.575], [9.465, 7.797, 4.109], [9.388, 10.515, 5.363], [5.535, 8.37, 10.299], [5.243, 9.246, 2.283], [4.383, 5.668, 3.635], [6.298, 1.604, 1.642], [7.619, 5.865, 4.219], [10.607, 2.571, 8.872], [8.786, 0.882, 0.43], [6.623, 3.263, 3.855], [8.126, 3.546, 1.557], [6.358, 6.092, 8.471], [4.822, 5.368, 10.697], [5.385, 4.111, 2.043], [1.358, 6.883, 10.0], [9.885, 4.797, 10.091], [10.137, 9.281, 7.601], [3.016, 10.5, 6.505], [5.309, 9.504, 7.493], [1.453, 5.136, 8.17], [0.84, 7.886, 1.642], [5.506, 6.264, 5.937], [10.16, 5.351, 4.484], [7.356, 10.212, 3.463], [6.483, 0.395, 9.743], [8.713, 0.621, 7.999], [2.62, 3.945, 10.653], [1.775, 3.969, 3.273], [2.542, 2.136, 1.917], [8.763, 3.206, 5.473], [8.063, 2.945, 9.347], [1.929, 0.895, 9.569], [9.195, 6.009, 2.089], [1.522, 10.333, 1.045], [1.98, 6.651, 4.796], [6.328, 8.077, 4.42], [3.892, 2.731, 4.227], [1.018, 9.425, 5.007], [2.386, 2.685, 7.391], [7.519, 9.204, 1.018], [2.516, 9.138, 9.703], [7.945, 7.132, 6.426], [5.02, 10.216, 4.836], [4.054, 0.058, 0.218], [6.102, 6.905, 1.582], [4.174, 4.357, 8.457], [9.505, 6.998, 8.819], [9.539, 4.671, 7.664], [1.596, 1.411, 4.348], [0.884, 5.328, 1.286], [5.005, 2.735, 10.31], [0.992, 4.201, 5.898], [3.663, 8.171, 5.73], [6.209, 3.815, 6.359], [1.531, 7.809, 7.525]], "Si": [[5.919, 9.462, 3.736], [9.081, 6.318, 3.637], [9.789, 10.707, 7.028], [6.668, 3.098, 2.126], [6.123, 8.431, 1.133], [7.171, 2.942, 5.457], [4.344, 9.645, 6.221], [2.359, 7.771, 8.902], [2.492, 2.425, 3.492], [6.881, 6.855, 5.284], [4.099, 4.001, 10.032], [1.667, 6.697, 0.921], [9.443, 3.637, 8.961], [0.278, 9.327, 1.159], [2.544, 10.555, 10.529], [2.256, 4.25, 7.108]]}}, "run_times": ["melt and quench on the learned potential PET-MAD-S 1.6, 6 runs (100 to 103 atoms): 3,483 to 9,399 s each on 4 vCPUs (AMD EPYC, Intel Xeon).", "r²SCAN+rVV10 relaxation in VASP, 6 runs (100 to 103 atoms): 179 to 346 s each on 16 vCPUs (AMD EPYC, Intel Xeon).", "r²SCAN response to a field in VASP, 4 runs (103 atoms): 482 to 1,229 s each on 16 vCPUs (AMD EPYC, Intel Xeon).", "r²SCAN+rVV10 force constants in VASP, 4 runs (103 atoms): 331 to 470 s each on 16 vCPUs (AMD EPYC, Intel Xeon).", "r²SCAN+rVV10 elastic constants in VASP, 5 runs (100 to 103 atoms): 542 to 829 s each on 16 vCPUs (AMD EPYC, Intel Xeon).", "HSE06 levels in VASP, 4 runs (103 atoms): 75 to 97 s each on 16 vCPUs (AMD EPYC, Intel Xeon).", "r²SCAN optical spectrum in VASP, 4 runs (103 atoms): 328 to 676 s each on 16 vCPUs (AMD EPYC, Intel Xeon).", "r²SCAN+rVV10 elastic constants in VASP, with no result: 1,014 s on 16 vCPUs (AMD EPYC)."]}